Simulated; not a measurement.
{"formula": "PdP4F12", "space_group": "I-43m", "property": "band gap", "method": {"name": "HSE06, without phonons or spin–orbit coupling, but for the values that name the coupling", "program": "dft", "known_error": "In our tests on crystals of molecules or rare-gas atoms, HSE06's gap was 2 to 4.6 eV narrower than our G₀W₀'s and 3.8 narrower than one measured band gap, though 0.3 above one edge of absorption."}, "notes": ["If this gap lies between the filled and the empty d levels of Pd, excitations within that shell can absorb light far below it."], "values": {"band_gap_eV": 5.99, "gap_type": "direct", "valence_top_at": "N", "conduction_bottom_at": "N", "least_direct_gap_eV": 5.99, "band_gap_with_spin_orbit_eV": 5.98}, "structure": {"cell": {"a": 8.06}, "sites": [["Pd", "2a", 0, 0, 0], ["P", "8c", 0.1615, 0.1615, 0.1615], ["F", "24g", 0.1478, 0.1478, 0.3544]], "relaxed_in": "r²SCAN+rVV10", "starting_structure": "a calculated one, made by putting other elements into a structure from the Materials Project or the Crystallography Open Database and relaxing it with the learned potential PET-OMat"}, "ground_state": {"method": "r²SCAN+rVV10", "program": "dft", "energy_above_hull_meV_per_atom": 13, "band_gap_eV": 5.05, "magnetic_order": "none"}, "notes_on_the_results": {"notes": ["The gap with spin–orbit coupling is HSE06's, less the 0.01 eV that the coupling takes from the gap in r²SCAN on this structure."]}, "run_times": {"this_property": ["HSE06 single point with band energies (17 atoms, 3×3×3 k-mesh, bands at 4 k-points): 12 s on 16 vCPUs (Intel Xeon 6975P-C).", "r²SCAN single point, 2 runs (17 atoms): 6 s (32 k-points) and 9 s (6×6×6 k-mesh) on 4 vCPUs (Intel Xeon).", "r²SCAN single point with band energies, 2 runs (17 atoms, 32 k-points): 7 s (bands at 11 k-points) and 8 s (bands at 19 k-points) on 4 vCPUs.", "r²SCAN+SOC single point with band energies (17 atoms, 32 k-points, with a search for the band edges over many further k-points): 25 s on 16 vCPUs (Intel Xeon).", "Together these used 12 vCPU-minutes.", "Of these, the runs added for a study of the band edges with spin–orbit coupling (methods run: r²SCAN, r²SCAN+SOC) used 8.7 vCPU-minutes.", "A calculation may also rest on runs that weren't added for it."]}}